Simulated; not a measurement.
{"material": "amorphous SiO₂/largely crystalline HfO₂ with an oxide layer of 75% Sn and 25% Ag", "family": "dipole layers between amorphous silica and largely crystalline hafnia", "design": {"dopant": "Sn", "codopant": "Ag", "share": 25}, "added_cations_1e14_per_cm2": {"Ag": 1.81, "Sn": 5.44}, "method": "Learned potentials made this structure. NEP89 quenched the two films, and PET-MAD relaxed them, and then, with every mass set to 25 u, melted the middle of the stack at 5000 K, held it at 3200 K for 4.5 ps, cooled it to 1400 K in 9 ps and then to 100 K, and relaxed it. r²SCAN at 500 eV (PAW, Γ point, dipole correction) then relaxed it for up to 12 steps, towards 0.12 eV/Å. Atoms tagged 0 stayed where the potentials put them, and those tagged 2 moved as one body. The undoped stacks' and crystalline oxides' values were calculated beforehand in the DFT code, with the same PAW files. A threshold shift is the vacuum step of a blank, which is the same stack with a layer of HfO₂, less this stack's.", "check_against_measurements": "This method missed its check: for six elements, differences between mean shifts were 0.32 V off, where 0.25 was allowed and predicting no change gives 0.44. That supports a large change's direction, and not its size. The other quantities are unchecked. No measured shift was compared for Ag. No measured shift was compared for Sn.", "limits": "There is no silicon channel, gate metal or fixed charge, and the layer was put at the interface by hand. The potentials have no explicit long-range electrostatics. PET-MAD's energies favour large dipoles more than r²SCAN's do, so it probably exaggerates differences between layers. The slab's free faces can set its gap. The melt's height is fixed by an assumed volume for each oxide, which the added thickness mostly repeats.", "note": "This is one small glass. Its step scatters from glass to glass by 0.6 to 1.2 V, depending on the layer, so only the mean of many is a prediction. A state's shares are as the DFT code divides it among the atoms, and another division would give other shares.", "zero_of_the_shifts": "The blank only adds HfO₂ to HfO₂, which should shift nothing, yet its vacuum step lies 0.26 ± 0.05 V from that of the stack with no layer, for an unknown cause. So the zero of these shifts is unsure by about that much, and those from the blank were mostly more negative than the measured ones. This layer's mean shift is negative from the blank and positive from the stack with no layer, so the calculation doesn't show which way it moves a threshold.", "threshold_shift_of_all_cells_V": {"mean": -0.268, "standard_error": 0.071, "cells": 116, "mean_from_the_stack_with_no_layer": 0.018}, "r2SCAN": {"vacuum_step_hafnia_less_silica_eV": -1.326, "slab_gap_eV": 2.308, "highest_filled_state_shares": {"O": 0.5, "Si": 0.01, "Hf": 0.02, "Sn": 0.0, "Ag": 0.47}, "lowest_empty_state_shares": {"O": 0.57, "Si": 0.02, "Hf": 0.04, "Sn": 0.28, "Ag": 0.09}, "threshold_shift_V": -0.504, "largest_force_left_eV_per_angstrom": 0.116, "dopants": {"Ag": {"effective_coordination_number": 2.41, "oxygen_bond_angstrom": 2.304, "share_of_its_oxygens_on_Si": 0.2, "share_of_its_oxygens_on_Hf": 0.8}, "Sn": {"effective_coordination_number": 4.8, "oxygen_bond_angstrom": 2.017, "share_of_its_oxygens_on_Si": 0.4, "share_of_its_oxygens_on_Hf": 0.52}}, "Si_O_Si_bridges": 41, "oxygens_on_one_Si": 14, "O_O_bonds": 0}, "structure_from_the_learned_potentials": {"cell_angstrom": [10.5, 10.5, 29.0], "elements": "O O Si O O Si O O O O Si Si O Si O O Si Si Si O Si O O O Si Si O O O O Si Si O O O O Si O O O O O Si O Si Si O Si O O O O Si O O O O O O O O Si O Si Si Si O O Si O O O O O Hf O O O O O O Hf Hf Hf Hf O Hf Hf O O O O O O O Hf O Hf O O O O O O Hf O Hf Hf O O Hf O Hf O O O O O Hf Hf Hf O O Hf O O O Hf O O O Hf Hf O O Hf O O O O Hf Hf O O O Sn O O Ag Sn O Sn O O O O O Ag O Sn O Sn O O Sn", "tags": "100111001101111001110010100101000110100000010100001100010110011111110101211221212111122111112222212112211222112221221111111122221112212212112222111111111111111111111", "positions_angstrom": [[9.68, 7.024, 11.857], [4.109, 6.675, 7.352], [1.584, 4.051, 7.875], [3.189, 1.132, 15.641], [8.299, 3.87, 9.563], [1.752, 4.021, 11.041], [2.352, 7.379, 5.599], [8.678, 5.124, 7.492], [4.005, 1.704, 10.194], [1.259, 5.337, 11.853], [1.629, 8.667, 6.319], [10.37, 5.765, 12.594], [1.142, 8.444, 12.671], [1.678, 8.899, 9.484], [6.866, 0.273, 12.042], [1.655, 8.47, 7.945], [7.398, 9.168, 8.408], [4.162, 8.524, 10.884], [8.186, 10.424, 11.174], [2.75, 4.254, 15.245], [3.836, 0.393, 6.177], [2.869, 3.189, 7.407], [5.142, 7.26, 10.987], [0.127, 3.354, 7.711], [6.112, 6.598, 12.123], [7.943, 5.652, 6.128], [7.91, 9.407, 5.308], [0.243, 8.746, 10.172], [6.96, 10.434, 7.488], [2.766, 7.978, 10.256], [5.672, 6.67, 7.772], [6.789, 10.482, 5.867], [5.194, 10.15, 5.627], [2.174, 10.451, 9.558], [6.304, 0.986, 14.589], [5.534, 3.272, 6.533], [10.352, 8.495, 11.739], [0.074, 8.82, 5.831], [6.182, 8.06, 8.467], [6.534, 6.389, 6.44], [7.602, 4.289, 5.256], [2.514, 9.981, 5.925], [3.943, 3.288, 6.178], [4.676, 9.702, 9.878], [9.007, 8.393, 6.034], [6.558, 1.472, 13.087], [3.984, 0.674, 7.782], [2.973, 6.073, 6.346], [8.116, 2.613, 7.159], [3.692, 1.853, 5.423], [0.694, 2.821, 11.321], [1.766, 4.337, 9.453], [9.042, 3.619, 8.007], [3.614, 4.779, 5.523], [7.008, 1.477, 5.223], [7.078, 5.658, 11.172], [8.846, 6.849, 5.481], [3.284, 3.743, 11.535], [9.29, 4.574, 12.592], [8.65, 8.45, 7.632], [5.913, 5.393, 8.74], [3.722, 0.395, 9.339], [1.4, 0.205, 14.113], [1.604, 0.643, 15.647], [4.561, 2.805, 11.207], [6.779, 4.668, 9.925], [9.245, 9.62, 12.096], [5.823, 3.49, 10.447], [7.038, 2.917, 5.993], [7.765, 9.535, 9.903], [1.665, 5.462, 7.097], [5.172, 2.222, 12.595], [0.524, 6.023, 23.771], [6.886, 2.453, 19.955], [5.248, 0.518, 16.145], [8.164, 7.764, 21.762], [5.444, 0.768, 21.957], [8.429, 3.019, 17.716], [8.209, 2.512, 23.717], [10.2, 4.384, 18.623], [0.519, 2.523, 23.776], [2.981, 0.807, 19.627], [10.472, 6.321, 18.286], [2.825, 4.364, 19.681], [5.137, 6.084, 17.992], [0.517, 9.525, 23.777], [6.916, 4.263, 23.344], [7.971, 8.089, 19.761], [9.373, 9.586, 20.112], [3.758, 7.464, 17.913], [8.902, 5.877, 16.732], [4.289, 9.44, 15.028], [8.164, 4.261, 21.759], [8.208, 9.509, 23.722], [5.443, 4.268, 21.954], [1.666, 7.774, 23.348], [0.194, 0.771, 21.96], [10.348, 2.386, 18.159], [2.914, 7.78, 21.761], [3.998, 4.302, 17.974], [3.158, 7.312, 14.397], [8.164, 0.76, 21.764], [5.443, 7.772, 21.956], [6.459, 4.58, 18.638], [2.999, 2.921, 16.658], [0.192, 7.773, 21.961], [4.328, 2.519, 22.243], [6.915, 7.764, 23.347], [6.449, 0.902, 17.822], [4.209, 6.002, 20.081], [1.664, 0.773, 23.351], [8.213, 6.008, 23.717], [9.58, 2.518, 22.246], [3.67, 9.493, 20.056], [5.767, 2.517, 23.771], [2.96, 9.525, 23.722], [9.458, 2.387, 20.086], [4.082, 2.576, 20.117], [8.266, 4.116, 19.475], [0.081, 9.674, 18.219], [5.583, 2.676, 18.438], [1.11, 0.69, 19.09], [3.997, 9.202, 12.338], [7.857, 0.737, 19.514], [2.915, 4.271, 21.758], [2.965, 6.023, 23.712], [2.962, 2.526, 23.72], [9.582, 6.017, 22.245], [0.198, 6.072, 14.148], [9.22, 0.616, 17.954], [1.605, 5.887, 19.678], [9.578, 9.52, 22.248], [6.913, 0.763, 23.348], [6.785, 9.622, 19.897], [5.771, 6.017, 23.768], [4.332, 6.02, 22.24], [8.989, 6.135, 19.99], [0.194, 4.268, 21.96], [1.888, 3.053, 18.477], [1.002, 8.147, 19.077], [1.669, 4.271, 23.346], [4.327, 9.521, 22.247], [5.766, 9.516, 23.775], [2.914, 0.777, 21.765], [1.194, 9.883, 16.569], [1.885, 5.979, 15.084], [6.726, 7.794, 13.061], [9.147, 8.146, 17.93], [5.455, 4.104, 14.643], [2.625, 9.189, 13.72], [5.117, 2.683, 16.323], [5.343, 7.725, 14.567], [6.71, 7.26, 18.429], [5.82, 6.337, 16.052], [0.95, 2.015, 16.292], [8.86, 1.29, 10.603], [6.692, 8.844, 15.79], [8.222, 3.89, 15.615], [1.288, 6.32, 16.872], [2.83, 7.64, 19.639], [3.946, 1.247, 17.968], [9.238, 2.866, 11.68], [7.842, 2.48, 13.085], [5.269, 5.828, 13.291], [7.68, 7.374, 16.616]]}, "structure_after_r2SCAN": {"cell_angstrom": [10.5, 10.5, 29.0], "elements": "O O Si O O Si O O O O Si Si O Si O O Si Si Si O Si O O O Si Si O O O O Si Si O O O O Si O O O O O Si O Si Si O Si O O O O Si O O O O O O O O Si O Si Si Si O O Si O O O O O Hf O O O O O O Hf Hf Hf Hf O Hf Hf O O O O O O O Hf O Hf O O O O O O Hf O Hf Hf O O Hf O Hf O O O O O Hf Hf Hf O O Hf O O O Hf O O O Hf Hf O O Hf O O O O Hf Hf O O O Sn O O Ag Sn O Sn O O O O O Ag O Sn O Sn O O Sn", "tags": "100111001101111001110010100101000110100000010100001100010110011111110101211221212111122111112222212112211222112221221111111122221112212212112222111111111111111111111", "positions_angstrom": [[9.699, 7.072, 11.854], [4.109, 6.675, 7.352], [1.584, 4.051, 7.875], [3.263, 1.22, 15.578], [8.311, 3.866, 9.565], [1.772, 4.034, 11.037], [2.352, 7.379, 5.599], [8.678, 5.124, 7.492], [4.032, 1.73, 10.175], [1.284, 5.373, 11.815], [1.629, 8.667, 6.319], [10.381, 5.784, 12.541], [1.136, 8.485, 12.733], [1.688, 8.92, 9.482], [6.879, 0.304, 11.984], [1.655, 8.47, 7.945], [7.398, 9.168, 8.408], [4.177, 8.538, 10.863], [8.213, 10.439, 11.148], [2.822, 4.302, 15.153], [3.836, 0.393, 6.177], [2.869, 3.189, 7.407], [5.152, 7.273, 10.944], [0.127, 3.354, 7.711], [6.139, 6.64, 12.076], [7.943, 5.652, 6.128], [7.91, 9.407, 5.308], [0.267, 8.792, 10.199], [6.96, 10.434, 7.488], [2.775, 7.998, 10.25], [5.672, 6.67, 7.772], [6.789, 10.482, 5.867], [5.194, 10.15, 5.627], [2.192, 10.468, 9.559], [6.389, 1.012, 14.545], [5.534, 3.272, 6.533], [10.37, 8.542, 11.762], [0.074, 8.82, 5.831], [6.182, 8.06, 8.467], [6.534, 6.389, 6.44], [7.602, 4.289, 5.256], [2.514, 9.981, 5.925], [3.943, 3.288, 6.178], [4.693, 9.72, 9.868], [9.007, 8.393, 6.034], [6.598, 1.498, 13.039], [3.984, 0.674, 7.782], [2.973, 6.073, 6.346], [8.116, 2.613, 7.159], [3.692, 1.853, 5.423], [0.715, 2.837, 11.33], [1.775, 4.334, 9.448], [9.042, 3.619, 8.007], [3.614, 4.779, 5.523], [7.008, 1.477, 5.223], [7.109, 5.702, 11.136], [8.846, 6.849, 5.481], [3.302, 3.756, 11.531], [9.293, 4.61, 12.466], [8.65, 8.45, 7.632], [5.913, 5.393, 8.74], [3.738, 0.412, 9.34], [1.516, 0.348, 13.985], [1.673, 0.756, 15.533], [4.579, 2.82, 11.204], [6.788, 4.687, 9.924], [9.261, 9.668, 12.112], [5.848, 3.511, 10.467], [7.038, 2.917, 5.993], [7.795, 9.518, 9.899], [1.665, 5.462, 7.097], [5.19, 2.228, 12.585], [0.601, 6.125, 23.683], [6.956, 2.54, 19.898], [5.311, 0.593, 16.097], [8.241, 7.866, 21.675], [5.521, 0.871, 21.87], [8.438, 3.083, 17.677], [8.286, 2.614, 23.629], [10.257, 4.461, 18.518], [0.596, 2.625, 23.688], [3.054, 0.913, 19.541], [10.546, 6.4, 18.193], [2.914, 4.456, 19.595], [5.217, 6.181, 17.913], [0.594, 9.628, 23.69], [6.993, 4.365, 23.256], [8.06, 8.19, 19.673], [9.465, 9.677, 20.008], [3.834, 7.553, 17.832], [8.934, 5.929, 16.705], [4.347, 9.505, 14.99], [8.241, 4.363, 21.671], [8.286, 9.611, 23.635], [5.52, 4.37, 21.866], [1.743, 7.876, 23.261], [0.271, 0.873, 21.872], [10.413, 2.474, 18.078], [2.991, 7.882, 21.674], [4.079, 4.391, 17.883], [3.196, 7.374, 14.374], [8.241, 0.862, 21.676], [5.52, 7.874, 21.868], [6.523, 4.688, 18.602], [3.072, 3.005, 16.596], [0.269, 7.875, 21.874], [4.405, 2.621, 22.156], [6.992, 7.866, 23.259], [6.522, 0.977, 17.759], [4.284, 6.104, 19.996], [1.741, 0.875, 23.264], [8.29, 6.11, 23.63], [9.656, 2.62, 22.158], [3.732, 9.594, 19.956], [5.844, 2.619, 23.683], [3.037, 9.627, 23.634], [9.543, 2.48, 20.003], [4.164, 2.681, 20.036], [8.338, 4.222, 19.404], [0.158, 9.761, 18.089], [5.686, 2.772, 18.358], [1.198, 0.76, 18.973], [4.024, 9.216, 12.318], [7.935, 0.838, 19.43], [2.992, 4.374, 21.67], [3.042, 6.126, 23.625], [3.039, 2.629, 23.632], [9.658, 6.12, 22.157], [0.206, 6.027, 14.108], [9.305, 0.71, 17.863], [1.68, 5.97, 19.572], [9.654, 9.622, 22.161], [6.99, 0.866, 23.261], [6.874, 9.714, 19.827], [5.848, 6.119, 23.68], [4.409, 6.122, 22.152], [9.077, 6.233, 19.911], [0.27, 4.37, 21.872], [1.963, 3.129, 18.422], [1.084, 8.24, 18.961], [1.746, 4.373, 23.259], [4.404, 9.623, 22.159], [5.843, 9.619, 23.687], [2.992, 0.88, 21.677], [1.257, 9.968, 16.418], [1.929, 6.007, 14.98], [6.755, 7.847, 12.992], [9.232, 8.231, 17.826], [5.488, 4.172, 14.573], [2.664, 9.247, 13.707], [5.202, 2.759, 16.243], [5.396, 7.8, 14.508], [6.787, 7.36, 18.346], [5.878, 6.417, 15.979], [1.019, 2.111, 16.208], [8.899, 1.284, 10.544], [6.775, 8.903, 15.697], [8.185, 3.934, 15.58], [1.34, 6.383, 16.762], [2.901, 7.738, 19.548], [4.036, 1.34, 17.893], [9.242, 2.897, 11.581], [7.878, 2.504, 13.005], [5.298, 5.882, 13.249], [7.756, 7.447, 16.533]]}, "run_times": ["melt and quench of 2 cells with the learned potential PET-MAD, 64 runs (165 atoms): 2,189 to 5,012 s each on 4 vCPUs (AMD EPYC, Intel Xeon).", "r²SCAN relaxation, 127 runs (165 atoms): 136 to 1,533 s each on 16 vCPUs (AMD EPYC, Intel Xeon).", "HSE06 single point, 4 runs (165 atoms): 758 to 1,166 s each on 16 vCPUs (Intel Xeon)."]}